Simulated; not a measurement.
{"formula": "Ba2RhNpS6", "space_group": "C2/m", "property": "orbital make-up of the electronic states", "method": {"name": "r²SCAN, with Löwdin's projections of the states", "program": "our DFT code", "known_error": "In our tests on 61 crystals, our DFT code and VASP agreed within 0.05 eV on a centre and 1 point on a share nine times in ten, but another choice of orbitals often changes a share by 10 to 60% of itself, and typically moves a centre by 0.1 eV, or by 0.3 for an early metal's d and 0.7 for a metal's p."}, "notes": ["Our DFT code projects the states on free atoms' orbitals, made orthogonal by Löwdin's method, and our own script averages over energy, so counts and shares are approximate.", "A shell's centre is the mean energy of the middle 80% of its filled states, over all its element's atoms, and its marks are the means around their 10% and 90% points. Its count includes its share of the bonds, so a formally empty shell has one too.", "Energies are from the valence-band top, and states are counted down to −12 eV, or −17 for Ba 5p, Np 6d and S 3p. A shell may have gaps between its marks, so its centre is a mean and needn't be a level. Weight in a distant band can pull a mark far out, and the centre too.", "In reality the 5f states of Np are much changed by spin–orbit coupling and by correlation, which are left out, so their figures are only a rough guide.", "The shares of the highest filled and the lowest empty state are means over any states that are degenerate with them. Those within 0.3 eV can differ, since a flatter band nearby can outweigh that state.", "The rest of the states lies in shells that aren't named, such as most elements' outer s, or in no orbital, as between the atoms. Most metals' empty p shells aren't projected on, so their neighbours' counts and shares take in part of that weight.", "The empty d shell of Ba is projected on for the shares, and not for the counts.", "The d shells of Ba and Np are wide enough to take in part of the neighbours' states, so their weight in the filled states can be too high.", "These states are calculated without spin–orbit coupling, which would split Ba 5p.", "The remaining notes are on the crystal's structure and ground state.", "A partly filled 5f shell has several states in r²SCAN, and a calculation can end in one that is up to 0.1 eV per atom above the lowest, with another gap and another ranking of the magnetic orders. An order of the 5f electrons can distort a crystal far more here than it really does: in our tests it strained a cubic one by 3.5%.", "The ground state's moments on neptunium are the spins alone, without the orbital moments that spin–orbit coupling brings. The real moments on neptunium, and their order, may be quite different, or they may vanish.", "r²SCAN puts the filled 5f levels of neptunium too high and the empty ones too low, so the real gap may be much wider than r²SCAN's.", "r²SCAN can choose the wrong magnetic order, or give one to a crystal that really has none."], "values": {"filled_shells": {"Ba 5p": {"electrons_per_atom": 6.0, "centre_eV": -12.63, "lower_mark_eV": -13.2, "upper_mark_eV": -11.7}, "Rh 4d": {"electrons_per_atom": 7.9, "centre_eV": -2.76, "lower_mark_eV": -4.5, "upper_mark_eV": -0.5}, "Np 6d": {"electrons_per_atom": 2.8, "centre_eV": null, "lower_mark_eV": null, "upper_mark_eV": -1.6}, "Np 5f": {"electrons_per_atom": 4.0, "centre_eV": -1.16, "lower_mark_eV": -2.5, "upper_mark_eV": -0.3}, "S 3p": {"electrons_per_atom": 4.7, "centre_eV": -2.42, "lower_mark_eV": -4.4, "upper_mark_eV": -0.7}}, "shares_within_0.3_eV_of_the_valence_band_top_percent": {"S 3p": 40, "Np 5f": 33, "Rh 4d": 21, "Ba 5d": 3, "Np 6d": 1, "the rest": 2}, "shares_within_0.3_eV_of_the_conduction_band_bottom_percent": {"Np 5f": 57, "S 3p": 24, "Rh 4d": 11, "Ba 5d": 2, "Np 6d": 2, "the rest": 5}, "shares_of_the_highest_filled_state_percent": {"S 3p": 49, "Np 5f": 29, "Rh 4d": 18, "Ba 5d": 2, "the rest": 2}, "shares_of_the_lowest_empty_state_percent": {"Np 5f": 56, "S 3p": 27, "Rh 4d": 8, "Ba 5d": 2, "Np 6d": 1, "the rest": 6}, "other_spins_edge_below_the_valence_band_top_eV": 0.23, "other_spins_edge_above_the_conduction_band_bottom_eV": 0.75, "top_and_bottom_have_opposite_spins": false}, "structure": {"cell": {"a": 11.977, "b": 6.905, "c": 12.326, "beta": 106.52}, "sites": [["Ba", "4i", 0.1204, 0, 0.3899], ["Ba", "4i", 0.3089, 0, 0.8755], ["Rh", "2a", 0, 0, 0], ["Rh", "2d", 0, 0.5, 0.5], ["Np", "4i", 0.3949, 0, 0.2371], ["S", "4i", 0.1736, 0, 0.152], ["S", "4i", 0.3913, 0, 0.6377], ["S", "8j", 0.0774, 0.241, 0.9032], ["S", "8j", 0.1264, 0.2546, 0.6092]], "relaxed_in": "r²SCAN", "starting_structure": "a calculated one from the Alexandria database"}, "ground_state": {"method": "r²SCAN", "program": "our DFT code", "energy_above_hull_meV_per_atom": 67, "magnetic_order": "ferromagnetic", "kind_of_order_is_decided_in_this_method": false}, "notes_on_the_results": {"notes": ["Part of Np 6d lies far down, among the s bands, which pull its lower mark down to −12.6 eV, and can pull its centre too, which comes out at −4.88 eV, so neither is given as a value.", "The highest energy at which Ba 5p holds most of the states is −12.45 eV, with no empty range between that and the next filled states.", "The remaining notes are on the crystal's structure and ground state.", "The crystal's relaxation began in space group R-3m with 20 atoms in the primitive cell, and didn't keep that symmetry."]}, "run_times": {"this_property": ["Our DFT code, r²SCAN single point with density of states, 2 runs (40 atoms, 45 k-points, 200-point k-mesh for the density of states, spin-polarised): 5.4 to 15 min each on 16 vCPUs.", "Of these, the runs added for the analysis of the shells (methods run: r²SCAN) used 86 vCPU-minutes.", "Of these, the runs added for the analysis of the band edges (methods run: r²SCAN) used 3.9 vCPU-hours.", "A calculation may also rest on runs that weren't added for it."]}}